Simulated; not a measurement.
{"formula": "CuAu6Sb", "space_group": "P4/mmm", "property": "relaxed structure and formation energy", "method": {"name": "r²SCAN", "program": "dft", "known_error": "On alloys and other crystals with few anions or none in our tests, it missed measured formation enthalpies by 0.05 eV per atom and volumes by 1.5% on average. Its competing phases and elements may have used any of our builds. Put on one zero, their energies agreed within 0.13 meV per atom in nine of ten, but about one magnetic run in fifty ended in another state."}, "notes": ["A learned potential took the relaxation's first steps, and DFT finished it. No distortion of lower symmetry was looked for, except any that an order of spins or orbitals brings, so the crystal may be unstable against one.", "The values with spin–orbit coupling rest on a further run, with no atom moved. All the others leave it out.", "The hull is built from a list of measured and predicted phases of these elements, in the same method. Most of those were relaxed by a learned potential and then loosely by DFT, which in a few left the potential's cell as it was.", "In our tests the cohesive energies of 22 transition metals missed by 0.4 eV per atom on average, and a compound carries its elements' errors in proportion.", "The states at the Fermi level are averaged over about 0.1 eV.", "A label such as Au1 counts that element's sites, in the structure's order.", "The formation energy is relative to fcc Cu, fcc Au and rhombohedral Sb.", "Our list of phases has no other structure of this formula, so none was compared."], "structure": {"cell": {"a": 4.061, "c": 8.677}, "sites": [["Cu", "1a", 0, 0, 0], ["Au", "1c", 0.5, 0.5, 0], ["Au", "1d", 0.5, 0.5, 0.5], ["Au", "4i", 0, 0.5, 0.2278], ["Sb", "1b", 0, 0, 0.5]], "relaxed_in": "r²SCAN", "before_relaxation": {"source": "a calculated one from the Alexandria database", "space_group": "P4/mmm", "cell": {"a": 4.194, "c": 8.379}, "sites": [["Cu", "1a", 0, 0, 0], ["Au", "1c", 0.5, 0.5, 0], ["Au", "1d", 0.5, 0.5, 0.5], ["Au", "4i", 0, 0.5, 0.2305], ["Sb", "1b", 0, 0, 0.5]]}}, "values": {"formation_energy_eV_per_atom": 0.064, "energy_above_hull_meV_per_atom": 93, "cohesive_energy_eV_per_atom": 3.31, "band_gap_eV": 0.0, "states_at_fermi_level_per_eV_per_atom": 0.31, "unenhanced_sommerfeld_coefficient_mJ_per_K2_per_mol_of_atoms": 0.74, "density_g_per_cm3": 15.86, "volume_Å3_per_atom": 17.89, "magnetic_order": "none", "formation_energy_with_spin_orbit_eV_per_atom": 0.069, "band_gap_with_spin_orbit_eV": 0.0, "states_at_fermi_level_with_spin_orbit_per_eV_per_atom": 0.33, "dimensions_of_bonding": 3, "is_polar": false, "nearest_neighbours_Å": {"Au–Au": 2.83, "Cu–Au": 2.83, "Au–Sb": 2.87}, "neighbours": {"Cu": "12 Au (8 at 2.83 and 4 at 2.87 Å) [cuboctahedron]", "Au1": "8 Au at 2.83 Å and 4 Cu at 2.87 Å [cuboctahedron]", "Au2": "4 Sb at 2.87 Å and 8 Au at 3.11 Å [cuboctahedron]", "Au3": "2 Cu at 2.83 Å, 8 Au (2 at 2.83, 4 at 2.87 and 2 at 3.11 Å) and 2 Sb at 3.11 Å [cuboctahedron]", "Sb": "12 Au (4 at 2.87 and 8 at 3.11 Å) [cuboctahedron]"}, "lowest_mixture_of_other_formulas": [{"formula": "Au", "share_of_atoms": 0.438}, {"formula": "CuAu2", "space_group": "I4/mmm", "share_of_atoms": 0.375, "formation_energy_eV_per_atom": -0.046, "structure_is_from": "Alexandria"}, {"formula": "AuSb2", "space_group": "Pa-3", "share_of_atoms": 0.188, "formation_energy_eV_per_atom": -0.059, "structure_is_from": "the Materials Project"}], "energy_above_that_mixture_meV_per_atom": 93}, "notes_on_the_results": {"notes": ["No lower state came from starting with parallel or opposed spins."]}, "run_times": {"relaxation_and_ground_state": ["The learned potential PET-MAD, first guess at the structure, which DFT may not use (8 atoms): 12 s on 4 vCPUs (AMD EPYC).", "r²SCAN single point, 10 runs: from 7 s (8 atoms, 216 k-points, light settings) to 28 s (16 atoms, 128 k-points, spin-polarised, light settings) on 4 vCPUs (AMD EPYC), summing to 2.4 min.", "r²SCAN single point (16 atoms, 128 k-points, spin-polarised, light settings): 13 s on 16 vCPUs (AMD EPYC).", "r²SCAN relaxation (8 atoms, 294 k-points, 11 steps): 34 s on 4 vCPUs (AMD EPYC).", "r²SCAN relaxation (8 atoms, 576 k-points, 6 steps): 10 s on 16 vCPUs (AMD EPYC).", "r²SCAN single point with band energies (8 atoms, 294 k-points, bands at 160 k-points): 22 s on 4 vCPUs (AMD EPYC).", "r²SCAN single point with density of states (8 atoms, 128 k-points, 1,024-point k-mesh for the density of states): 16 s on 4 vCPUs (AMD EPYC).", "r²SCAN+SOC single point with density of states (8 atoms, 128 k-points, 1,024-point k-mesh for the density of states): 18 s on 16 vCPUs (AMD EPYC).", "Together these used 26 vCPU-minutes."]}}